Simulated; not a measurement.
{"formula": "Y4GaCTe", "space_group": "Cmcm", "property": "relaxed structure and formation energy", "method": {"name": "r²SCAN", "program": "dft", "known_error": "On alloys and other crystals with few anions or none in our tests, it missed measured formation enthalpies by 0.05 eV per atom and volumes by 1.5% on average. Its competing phases and elements may have used any of our builds. Put on one zero, their energies agreed within 0.13 meV per atom in nine of ten, but about one magnetic run in fifty ended in another state."}, "notes": ["A learned potential took the relaxation's first steps, and DFT finished it. No distortion of lower symmetry was looked for, except any that an order of spins or orbitals brings, so the crystal may be unstable against one.", "The values with spin–orbit coupling rest on a further run, with no atom moved. All the others leave it out.", "The hull is built from a list of measured and predicted phases of these elements, in the same method. Most of those were relaxed by a learned potential and then loosely by DFT, which in a few left the potential's cell as it was.", "In our tests the cohesive energies of 22 transition metals missed by 0.4 eV per atom on average, and a compound carries its elements' errors in proportion.", "The states at the Fermi level are averaged over about 0.1 eV.", "A label such as Y1 counts that element's sites, in the structure's order.", "Our list of phases has no other structure of this formula, so none was compared."], "structure": {"cell": {"a": 6.716, "b": 15.424, "c": 6.752}, "sites": [["Y", "4c", 0, 0.0813, 0.25], ["Y", "4c", 0, 0.4071, 0.25], ["Y", "8d", 0.25, 0.25, 0], ["Ga", "4c", 0, 0.8848, 0.25], ["C", "4c", 0, 0.2461, 0.25], ["Te", "4c", 0, 0.6074, 0.25]], "relaxed_in": "r²SCAN", "before_relaxation": {"source": "a calculated one from the Alexandria database", "space_group": "Cmcm", "cell": {"a": 6.742, "b": 15.464, "c": 6.776}, "sites": [["Y", "4c", 0, 0.0823, 0.25], ["Y", "4c", 0, 0.4069, 0.25], ["Y", "8d", 0.25, 0.25, 0], ["Ga", "4c", 0, 0.8845, 0.25], ["C", "4c", 0, 0.2454, 0.25], ["Te", "4c", 0, 0.6076, 0.25]]}}, "values": {"formation_energy_eV_per_atom": -0.795, "energy_above_hull_meV_per_atom": 100, "cohesive_energy_eV_per_atom": 4.97, "band_gap_eV": 0.0, "states_at_fermi_level_per_eV_per_atom": 0.56, "unenhanced_sommerfeld_coefficient_mJ_per_K2_per_mol_of_atoms": 1.31, "density_g_per_cm3": 5.37, "volume_Å3_per_atom": 24.98, "magnetic_order": "none", "formation_energy_with_spin_orbit_eV_per_atom": -0.792, "band_gap_with_spin_orbit_eV": 0.0, "states_at_fermi_level_with_spin_orbit_per_eV_per_atom": 0.56, "dimensions_of_bonding": 3, "is_polar": false, "nearest_neighbours_Å": {"Y–C": 2.38, "Y–Ga": 3.03, "Y–Te": 3.09}, "neighbours": {"Y1": "1 C at 2.54 Å, 3 Ga (1 at 3.03 and 2 at 3.42 Å), 2 Te at 3.38 Å and 4 Y at 3.53 Å", "Y2": "1 C at 2.48 Å, 3 Te (1 at 3.09 and 2 at 3.38 Å), 2 Ga at 3.38 Å and 4 Y at 3.40 Å", "Y3": "2 C at 2.38 Å (180° apart), 2 Ga at 3.16 Å, 2 Te at 3.24 Å and 8 Y at 3.36 to 3.53 Å", "Ga": "9 Y at 3.03 to 3.42 Å", "C": "6 Y (4 at 2.38, 1 at 2.48 and 1 at 2.54 Å) [CY₆ octahedron]", "Te": "9 Y (1 at 3.09, 4 at 3.24 and 4 at 3.38 Å)"}, "lowest_mixture_of_other_formulas": [{"formula": "Y3GaC", "space_group": "Imma", "share_of_atoms": 0.595, "formation_energy_eV_per_atom": -0.612, "structure_is_by_analogy": true}, {"formula": "Y6GaTe5", "space_group": "C2/m", "share_of_atoms": 0.286, "formation_energy_eV_per_atom": -1.481, "structure_is_from": "Alexandria"}, {"formula": "Y3CTe", "space_group": "Cmcm", "share_of_atoms": 0.119, "formation_energy_eV_per_atom": -0.905, "structure_is_by_analogy": true}], "energy_above_that_mixture_meV_per_atom": 100}, "notes_on_the_results": {"notes": ["Through its 1 C and 2 Te, Y1 shares edges with 4 Y, and corners with 13 Y (Y–Te/C–Y 83 to 180°). Through its 1 C and 3 Te, Y2 shares edges with 6 Y, and corners with 17 Y (Y–Te/C–Y 83 to 180°). Through its 2 C and 2 Te, Y3 shares edges with 8 Y, and corners with 10 Y (Y–C/Te–Y 95 to 177°). That count leaves out Ga.", "The formation energy is relative to hcp Y (ferromagnetic in r²SCAN, unlike the real metal; the moments lower that metal by about 40 meV per Y atom), α-Ga, graphite and trigonal Te.", "No lower state came from starting with parallel spins. The first, coarse run had moments, which died in the relaxation."]}, "run_times": {"relaxation_and_ground_state": ["The learned potential PET-MAD, first guess at the structure, which DFT may not use (14 atoms): 18 s on 4 vCPUs (Intel Xeon).", "r²SCAN single point, 2 runs (14 atoms): 20 s (120 k-points, light settings) and 28 s (36 k-points, spin-polarised) on 4 vCPUs (AMD EPYC).", "r²SCAN single point, 3 runs (14 atoms): from 8 s to 15 s (both of those: 120 k-points, spin-polarised, light settings) on 16 vCPUs (AMD EPYC), summing to 34 s.", "r²SCAN relaxation, 2 runs (14 atoms, 120 k-points, spin-polarised, 6 steps): 21 s each on 16 vCPUs (AMD EPYC).", "r²SCAN single point with band energies (14 atoms, 144 k-points, bands at 133 k-points): 13 s on 16 vCPUs (AMD EPYC).", "r²SCAN single point with density of states (14 atoms, 75 k-points, 600-point k-mesh for the density of states): 14 s on 16 vCPUs (AMD EPYC).", "r²SCAN+SOC single point with density of states (14 atoms, 75 k-points, 600-point k-mesh for the density of states): 41 s on 16 vCPUs (AMD EPYC).", "Together these used 43 vCPU-minutes."]}}